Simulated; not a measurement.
{"formula": "Na2Mg2AsP", "space_group": "P4mm", "property": "spin–orbit splittings at the band edges", "method": {"name": "r²SCAN with spin–orbit coupling", "program": "dft", "known_error": "In our tests on 11 semiconductors with no atom heavier than tellurium, r²SCAN's split-off energies were typically 5% under the measured ones (in Carrier and Wei, arXiv:cond-mat/0403409), while its gaps are usually too narrow, and its spin splittings have had only one test against measurement (Sakano et al., arXiv:1205.3005)."}, "notes": ["The bands, and so the gap, were made self-consistent with spin–orbit coupling, with no atom moved.", "The remaining notes are on the crystal's structure and ground state.", "The gap in r²SCAN is typically 20 to 30% too narrow, by our tests."], "values": {"r²SCAN_gap_without_the_coupling_eV": 1.96, "r²SCAN_gap_with_the_coupling_eV": 1.91, "valence_top_at": "Γ", "conduction_bottom_at": "Γ", "valence_spin_splitting_meV": 0, "valence_spin_splitting_coefficient_α_eV_Å": "under 0.05", "conduction_spin_splitting_meV": 0, "conduction_spin_splitting_coefficient_α_eV_Å": 0.05}, "structure": {"cell": {"a": 4.349, "c": 7.002}, "sites": [["Na", "1a", 0, 0, 0], ["Na", "1b", 0.5, 0.5, 0.2619], ["Mg", "2c", 0.5, 0, 0.6379], ["As", "1a", 0, 0, 0.418], ["P", "1b", 0.5, 0.5, 0.8436]], "relaxed_in": "r²SCAN", "starting_structure": "a calculated one from the Open Quantum Materials Database"}, "ground_state": {"method": "r²SCAN", "program": "dft", "energy_above_hull_meV_per_atom": 5, "magnetic_order": "none"}, "notes_on_the_results": {"notes": ["Without the coupling, neither edge is a threefold level that lies clear of the other bands, so no split-off energy is given.", "Spins at the valence edge: the band's two branches lie within 1 meV of each other. Near Γ they have no splitting that is linear in k, or one with a coefficient under 0.05 eV Å.", "Spins at the conduction edge: the band's two branches lie within 1 meV of each other. Near Γ they part by 2αk, with a linear coefficient α of 0.05 eV Å across [0 0 1] and next to nothing along it. The spins circle round the point at right angles to k, in Rashba's pattern. Their component along any one axis makes up at most 50% of their squared length, with each direction of k weighted by its splitting squared. Rashba's pattern makes up 100% of the spins' squared length, with the same weights."]}, "run_times": {"this_property": ["r²SCAN+SOC single point with band energies (6 atoms, 64 k-points, with a search for the band edges over many further k-points): 14 s on 16 vCPUs (AMD EPYC)."]}}